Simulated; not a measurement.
{"molecule": "CH2=C=O", "what": "The cross section and rate for the ionisation of ketene by electrons, with its polarisability, in the gas", "formula": "C2H2O", "smiles": "C=C=O", "about": "Each species is calculated as one molecule in vacuum, in its lowest form found. Molecules are chosen to fill series, and some have never been made.", "series": ["The ions of aldehydes and ketones, in the gas"], "method": {"structure": "The lowest form found of the neutral, a singlet, from starts that the learned potential OrbMol-v2 proposed. It was relaxed in ωB97X-D3(BJ), in PySCF.", "cross_section": "The binary-encounter-Bethe (BEB) model of Kim and Rudd (Phys. Rev. A 50, 3954), a formula with no fitted constant, on the binding and kinetic energies of Hartree–Fock orbitals from PySCF 2.15.1. Those are in def2-TZVP. The level with the largest share (100%) of the orbital that ωB97X-D3(BJ)'s ion lacks is moved to ωB97M-V's vertical ionisation energy, as is any that lies above that, and the others keep Hartree–Fock's energies, which are often too deep. The rates depend strongly on those levels, so they're rougher than the peak. It's the total over all the ions that a collision gives, but leaves out excitation followed by autoionisation. Orbitals of like energies are listed together.", "on_G₀W₀'s_levels": "The same sum, on ωB97X-D3(BJ)'s orbitals in that basis, with their binding energies from PySCF's G₀W₀ (density-fitted, by analytic continuation), and with no level moved. Each estimates a band of the photoelectron spectrum, without spin–orbit coupling, though beyond about 20 eV a real band often breaks up into satellites. Levels that DFT puts deeper than 40 eV only keep DFT's energies, and are marked so. A level's make-up is Löwdin's, in the free atoms' orbitals.", "dipole_and_polarisability": "ωB97M-V without its VV10 term, in PySCF, with all electrons in x2c-TZVPPall and diffuse functions. The polarisability is the electronic part alone, from the dipole in small static fields."}, "checks_against_measurements": ["On 13 measured peak cross sections of main-group molecules (etchants, CO2 and halides of Si, Ga, Ge and Sn), BEB on Hartree–Fock's levels is off by a mean of 1.54 Å² (20.6%), and it misses the limits that were set beforehand (20% in values, 50% in their differences, and 85% of those with the right sign). Its mean signed error is -9.8%, and its largest is 3.71 Å². Its differences between related molecules are 38% off, and 10 of the 11 that are clearly not zero have the right sign. On those 13, BEB on G₀W₀'s levels is off by 22.7%, and misses the limits too. On 7 more (alcohols, oxides of nitrogen and C2H2), which are too few to judge, the two are off by 12.5% and 20.6%, or 16.1% and 19.5% with a rough value for SiMe4.", "The rates, and the cross sections away from the peak, aren't checked.", "On 240 measured photoelectron bands up to 20 eV, of 50 small closed-shell molecules with no metal (matched in order), G₀W₀ is off by a mean of 0.24 eV (1.6%) and at most 1.0 eV, which passes the limit of 3% that was set beforehand. On 58 measured first bands of closed shells, many with heavy atoms, G₀W₀ is off by a mean of 0.15 eV (1.3%) and at most 0.5 eV, which passes the limit of 3% that was set beforehand. Radicals' aren't checked.", "On 16 measured polarisabilities (of hydrides, halides, three metallocenes and OsO4), ωB97M-V is off by a mean of 0.31 Å³ (3.6%), which passes the limit of 6% that was set beforehand, as do its trends. Its mean signed error is -2.2%, and its largest is 0.93 Å³. Its differences between related molecules are 11% off, and 23 of the 23 that are clearly not zero have the right sign."], "vertical_ionisation_energy_eV": {"ωB97M-V": 9.74, "PBE0-D3(BJ)": 9.71, "r²SCAN-D4": 9.61, "B2GP-PLYP-D3(BJ)": 9.7, "CCSD(T)": 9.76}, "Hartree–Fock_orbitals_[binding_eV,kinetic_eV,electrons]": [[10.0, 37.4, 2, "moved to the ionisation energy"], [15.3, 44.2, 2], [17.6, 51.1, 2], [17.9, 34.8, 2], [18.5, 43.7, 2], [20.7, 64.1, 2], [28.7, 44.9, 2], [40.2, 76.2, 2], [307.8, 435.9, 4], [561.3, 794.4, 2]], "BEB_cross_section_Å²": {"10 eV": 0.0319, "12 eV": 0.295, "15 eV": 0.657, "20 eV": 1.45, "30 eV": 3.09, "50 eV": 4.66, "70 eV": 5.14, "100 eV": 5.17, "200 eV": 4.29, "500 eV": 2.61, "1000 eV": 1.61}, "its_peak": {"eV": 86, "Å²": 5.21}, "BEB_rate_coefficient_for_Maxwellian_electrons_m³_per_s": {"kT = 2 eV": {"value": 1.3e-16, "with_the_methods'_highest_and_lowest_ionisation_energies": [1.3e-16, 1.4e-16]}, "kT = 3 eV": {"value": 9.5e-16, "with_the_methods'_highest_and_lowest_ionisation_energies": [9.4e-16, 1e-15]}, "kT = 5 eV": {"value": 5.9e-15, "with_the_methods'_highest_and_lowest_ionisation_energies": [5.8e-15, 6.1e-15]}, "kT = 10 eV": {"value": 3.1e-14, "with_the_methods'_highest_and_lowest_ionisation_energies": [3.1e-14, 3.2e-14]}}, "on_G₀W₀'s_levels": {"G₀W₀_levels_[binding_eV,kinetic_eV,electrons,make-up]": [[9.8, 41.0, 2, "71% C 2p, 26% O 2p"], [14.6, 45.0, 2, "44% O 2p, 34% C 2p"], [15.9, 49.8, 2, "57% O 2p, 39% C 2p"], [16.9, 36.2, 2, "56% C 2p, 25% O 2p"], [17.0, 50.4, 2, "38% C 2p, 31% O 2p"], [18.5, 59.5, 2, "40% O 2p"], [25.1, 45.8, 2, "55% C 2s, 28% C 2p"], [34.6, 77.4, 2, "56% O 2s"], [281.4, 435.3, 4, "99% C 1s", "DFT's"], [524.7, 793.7, 2, "100% O 1s", "DFT's"]], "BEB_cross_section_Å²": {"10 eV": 0.024, "12 eV": 0.269, "15 eV": 0.625, "20 eV": 1.63, "30 eV": 3.45, "50 eV": 5.14, "70 eV": 5.63, "100 eV": 5.64, "200 eV": 4.67, "500 eV": 2.83, "1000 eV": 1.74}, "its_peak": {"eV": 84, "Å²": 5.69}, "BEB_rate_coefficient_for_Maxwellian_electrons_m³_per_s": {"kT = 2 eV": 1.2e-16, "kT = 3 eV": 9.5e-16, "kT = 5 eV": 6.3e-15, "kT = 10 eV": 3.5e-14}, "agreement": "Its first level, at 9.79 eV, is 1% above ωB97M-V's vertical ionisation energy. Its peak is 9% above that on Hartree–Fock's levels, and its rate at kT = 3 eV is 1% above theirs."}, "in_ωB97M-V": {"dipole_moment_D": 1.45, "mean_polarisability_Å³": 4.3}, "atoms_in_ωB97X-D3(BJ)_Å": "C 0.000 0.000 0.000; C 1.281 -0.084 0.263; O 2.414 -0.159 0.495; H -0.441 0.971 -0.167; H -0.590 -0.903 -0.044", "run_times": ["ωB97X-D3(BJ) relaxations of a neutral species, with its vibrations, and its single points in four functionals and with spin–orbit coupling, and its ions at that structure, its Hartree–Fock orbitals and its dipole in small fields, in PySCF (5 atoms): 96 s on 4 vCPUs (AMD EPYC).", "ωB97X-D3(BJ) single points of a neutral and its cation, with the neutral's Hartree–Fock orbitals and G0W0 levels, in PySCF (5 atoms): 9 s on 4 vCPUs (AMD EPYC)."]}